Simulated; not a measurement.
{"formula": "La6Pt4Sn", "space_group": "Cmcm", "property": "Bader charges", "method": {"name": "r²SCAN, with Bader's analysis of the density", "program": "our DFT code", "known_error": "In our tests on over 100 crystals, our DFT code's and VASP's mean charges of an element differed by 0.01 e in the median, and by about 0.3 e at most, in perchlorates, where our DFT code's match a calculation with all the electrons."}, "notes": ["Sites are numbered by element in the order of the structure's list, and are given only where an element's atoms differ by 0.05 e or more.", "A Bader charge is not an oxidation state: in a salt it's usually smaller, and in an alloy it also counts how the atoms share the space.", "Our own script averages the atoms' charges, and gives any maximum of the density on a bond between two like atoms of a non-metal or metalloid to those atoms.", "Electrons between the atoms, as in an electride, count as an atom's unless the density has a maximum there.", "The values leave out spin–orbit coupling.", "The remaining notes are on the crystal's structure and ground state.", "r²SCAN can give a metal moments that are too large, or that the real one lacks, and can choose the wrong order."], "caution": "The crystal's structure or ground state is in some doubt; see the notes after the results.", "structure": {"cell": {"a": 4.37, "b": 14.103, "c": 21.386}, "sites": [["La", "4a", 0, 0, 0], ["La", "4c", 0, 0.1721, 0.25], ["La", "8f", 0, 0.2679, 0.5853], ["La", "8f", 0, 0.4601, 0.1582], ["Pt", "8f", 0, 0.0967, 0.124], ["Pt", "8f", 0, 0.3623, 0.0411], ["Sn", "4c", 0, 0.8441, 0.25]], "relaxed_in": "r²SCAN", "starting_structure": "a calculated one from the Alexandria database"}, "values": {"mean_charges_e": {"La": 1.44, "Pt": -1.7, "Sn": -1.82}, "charges_of_unlike_sites_e": {"La1": 1.52, "La2": 1.31, "La3": 1.54, "La4": 1.36, "Pt1": -1.74, "Pt2": -1.66}, "mean_basin_volumes_Å3": {"La": 24.8, "Pt": 33.7, "Sn": 46.1}}, "ground_state": {"method": "r²SCAN", "program": "our DFT code", "energy_above_hull_meV_per_atom": 44, "magnetic_order": "ferromagnetic", "kind_of_order_is_decided_in_this_method": false}, "notes_on_the_results": {"notes": ["The remaining notes are on the crystal's structure and ground state.", "The magnetic order is undecided, since a rougher run with opposed spins, which are slight within the atomic spheres, ended near or below parallel spins and wasn't followed up."]}, "run_times": {"this_property": ["Our DFT code, r²SCAN single point with Bader charges (22 atoms, 160 k-points, spin-polarised): 6.2 min on 16 vCPUs (Intel Xeon)."]}}